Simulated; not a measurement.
{"formula": "Li2ZnGeO4", "space_group": "Pc", "property": "refractive index and optical absorption", "method": {"name": "r²SCAN by independent particles, moved to HSE06's gap, without excitons, local fields, phonons or spin–orbit coupling", "program": "dft", "known_error": "In our tests on 54 crystals with direct gaps over 1.2 eV, it missed the refractive index measured below the gap by 3% on average, while Abbe numbers were about a quarter too high, and absorption near the edge was often only half the measured."}, "notes": ["The remaining notes are on the crystal's structure and ground state.", "The gap in r²SCAN is typically 20 to 30% too narrow, by our tests."], "values": {"refractive_index_at_long_wavelengths": 1.72, "electronic_permittivity": 2.95, "refractive_index_at_589_nm": 1.74, "refractive_index_at_589_nm_by_polarisation": {"perpendicular to the ab plane": 1.73, "along b": 1.74, "along a": 1.75}, "birefringence_at_long_wavelengths": 0.011, "birefringence_at_589_nm": 0.012, "abbe_number": 46, "onset_of_direct_absorption_at_1_per_μm_eV": 5.12, "onset_above_band_gap_eV": 0.03, "onset_of_direct_absorption_at_10_per_μm_eV": 5.59, "direct_absorption_at_589_nm_per_μm": 0, "efficiency_of_an_ideal_solar_cell_0.5_μm_thick_by_direct_absorption_percent": 0.0}, "structure": {"cell": {"a": 5.028, "b": 5.421, "c": 8.069, "beta": 128.33}, "sites": [["Li", "2a", 0, 0.164, 0], ["Li", "2a", 0.2512, 0.3282, 0.7515], ["Zn", "2a", 0.7462, 0.3343, 0.2477], ["Ge", "2a", 0.4946, 0.1682, 0.5003], ["O", "2a", 0.1436, 0.1751, 0.4997], ["O", "2a", 0.3778, 0.3221, 0.2711], ["O", "2a", 0.6083, 0.1386, 0.0005], ["O", "2a", 0.8375, 0.3211, 0.7289]], "relaxed_in": "r²SCAN", "starting_structure": "a calculated one from the Materials Project"}, "ground_state": {"method": "r²SCAN", "program": "dft", "energy_above_hull_meV_per_atom": 0, "magnetic_order": "none"}, "notes_on_the_results": {"notes": ["Every transition is moved up by 1.24 eV, which makes the least direct gap 5.09 eV, as in HSE06. That is also its band gap.", "The transition across r²SCAN's least direct gap, at Γ, is allowed: its Kane energy 2|p|²/m is 1.88 eV, as a mean over polarisations. Another strong transition lies only 0.06 eV higher, and isn't counted.", "The polarisations' onsets lie close together: their spread, from where one reaches 1 per μm to where all do, is 0.07 eV.", "Up to 12 eV, the mean ε₂, smoothed, has peaks of 1.9 at 8.1 eV and 2.1 at 9.1 eV.", "The onsets share the error of HSE06's gap. In our tests on crystals other than halides to which it gave 4 to 6 eV, HSE06 missed 14 measured band gaps by 0.4 eV on average, nearly always too narrow, and 28 edges of absorption by as much, either way."]}, "run_times": {"this_property": ["HSE06 single point with band energies (16 atoms, 36 k-points, bands at 6 k-points): 27 s on 16 vCPUs (AMD EPYC).", "r²SCAN single point with independent-particle optics, 2 runs (16 atoms, 96 k-points): 17 s (1 k-point for the optics, 26 empty bands) and 2.3 min (42 empty bands) on 4 vCPUs (AMD EPYC).", "Together these used 17 vCPU-minutes."]}}